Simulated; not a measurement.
{"formula": "TiMnFe2", "space_group": "P4/mmm", "property": "magnetocrystalline anisotropy and orbital moments", "method": {"name": "r²SCAN with spin–orbit coupling, in the projected form, by second variation, summed by tetrahedra, without the spins' canting", "program": "dft", "known_error": "On 20 ferromagnetic metals in our tests, given their measured structures and orders, it had the measured easy direction for 16 and the anisotropy constant within a factor of two for 10, but another order can reverse its sign. r²SCAN has no unique form for spins that can tilt. On 60 random magnets with small cells, in the DFT code but with smearing, older PAW data and coarser k-meshes, the spin–orbit part in its multicollinear form, which we trust less, differed from the projected form's by a median of 21%, and had the other sign for 6."}, "notes": ["The anisotropy field is 2K/M, the magnetic hardness is √(K/μ₀M²), and the bound on the energy product is for a coercivity as large as that field.", "The anisotropy is for 0 K, and includes the dipolar energy. We haven't tested the orbital moments against measurements.", "The remaining notes are on the crystal's structure and ground state.", "r²SCAN puts the magnetic metals Cr, Fe and Co too low in energy beside many of their compounds, so one that has been made can seem unstable, most of all where that element is among its competing phases.", "r²SCAN can give a metal moments that are too large, or that the real one lacks, and can choose the wrong order."], "structure": {"cell": {"a": 3.98, "c": 3.33}, "sites": [["Ti", "1a", 0, 0, 0], ["Mn", "1c", 0.5, 0.5, 0], ["Fe", "2e", 0, 0.5, 0.5]], "relaxed_in": "r²SCAN", "starting_structure": "a calculated one from the Alexandria database"}, "values": {"anisotropy_constant_MJ_per_m3": 0.56, "anisotropy_energy_meV_per_magnetic_atom": 0.061, "easy_axis": "c", "direction_is_clear_of_the_k_point_error": true, "anisotropy_field_T": 0.95, "magnetic_hardness_parameter": 0.57, "bound_on_the_energy_product_kJ_per_m3": 435, "spin_magnetisation_T": 1.48, "orbital_moments_μB": {"spins along c": {"Ti": -0.016, "Mn": 0.007, "Fe": 0.054}, "spins along a": {"Ti": -0.017, "Mn": 0.006, "Fe": 0.048}}}, "ground_state": {"method": "r²SCAN", "program": "dft", "energy_above_hull_meV_per_atom": 124, "magnetic_order": "ferrimagnetic"}, "notes_on_the_results": {"notes": ["Spin–orbit coupling is added to the collinear state by second variation. In r²SCAN the spin moments within atomic spheres are Ti −1.00, Mn 3.31, Fe 2.49 μB. The magnetic atoms are taken to be those of Mn and Fe.", "The easy axis is c. Spins at right angles to it, along a, cost 0.061 meV per magnetic atom more, so K = 0.56 MJ/m³, to within about 0.03 from the k-points and how they are summed.", "In meV per magnetic atom, the energy along a less that along c is made of +0.0311 from spin–orbit coupling in second variation with smearing, +0.0068 from removing the smearing and +0.0234 from the dipolar fields between the atoms (without a sample's shape). Half the change in each element's spin–orbit energy is Ti −0.0038, Mn −0.0033, Fe +0.0381. That splits what two elements cause together equally between them, and would add up to the first part if second order were exact.", "Orbital moments are means over a site's atoms, projected on orthogonalised (Löwdin) atomic orbitals, in second variation, and positive where parallel to the atom's spin.", "The dipolar part is summed over the spin density of the run without spin–orbit coupling. It leaves out each atom's field on itself, taking an atom to be all the points that lie nearest to it. With touching spheres as the atoms, it would be +0.0238 meV per magnetic atom, in place of +0.0234.", "In its projected form, r²SCAN sees the spin density only along the direction that is being tested, so a tilt of the spins away from that direction has no exchange field. Symmetry lets the spins cant when they lie along some of these directions. The projected form leaves out the energy of that canting, which can exceed the whole anisotropy, and reverse its sign.", "The finest k-mesh has 5,488 points. The directions' energies are summed on it by tetrahedra, which have no smearing but converge more slowly with the k-mesh. The density, the spin and orbital moments and the elements' shares have a Gaussian smearing of 0.1 eV. The PAW data and the cutoff, of 561 eV, are the defaults of the DFT code."]}, "run_times": {"this_property": ["r²SCAN single point (4 atoms, 686 k-points, spin-polarised): 15 s on 4 vCPUs (Intel Xeon).", "NumPy and SciPy, dipolar sum over the spin density: 2 s on 4 vCPUs (Intel Xeon).", "r²SCAN single point with force-theorem magnetic anisotropy, continued from the converged state (4 atoms, 686 k-points, 5,488-point k-mesh for the non-self-consistent bands, spin-polarised): 1.8 min on 4 vCPUs (Intel Xeon).", "Together these used 8.5 vCPU-minutes."]}}